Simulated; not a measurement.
{"formula": "Rh2SnS3", "space_group": "P-3m1", "property": "plasma frequency and Fermi velocity", "method": {"name": "r²SCAN", "program": "The DFT code and BoltzTraP2 26.3.1", "known_error": "In our tests on 28 metals, its plasma frequencies missed the measured ones by 13% in the median and were mostly too high, most of all in the magnets Fe and FeSn, at 1.7 and 2.6 times the measured."}, "notes": ["BoltzTraP2 interpolated the bands from 2201 irreducible k-points. The sums over the Fermi surface are at 300 K, without spin–orbit coupling. The plasma frequency is Drude's, unscreened. All electrons are taken to have one mean free path λ, which isn't calculated. Correlations that make electrons heavier are left out."], "structure": {"cell": {"a": 7.034, "c": 5.016}, "sites": [["Rh", "1a", 0, 0, 0], ["Rh", "3e", 0.5, 0, 0], ["Sn", "2d", "1/3", "2/3", 0.3613], ["S", "6i", 0.1727, 0.8273, 0.7574]], "relaxed_in": "r²SCAN", "starting_structure": "a calculated one from the Alexandria database"}, "values": {"plasma_frequency_eV": 1.65, "rms_fermi_velocity_1e5_m_per_s": 3.67, "resistivity_times_mean_free_path_1e-16_ohm_m2": 69.7, "lowest_plasma_frequency_eV": 1.55, "highest_plasma_frequency_eV": 1.69, "resistivity_times_mean_free_path_along_best_axis_1e-16_ohm_m2": 66.3, "resistivity_times_mean_free_path_along_worst_axis_1e-16_ohm_m2": 77.7}, "ground_state": {"method": "r²SCAN", "program": "dft", "energy_above_hull_meV_per_atom": 101, "magnetic_order": "none"}, "notes_on_the_results": {"notes": ["The plasma frequency is 1.69 eV in the ab plane and 1.55 along c, with a root mean square of 1.65. On their own k-mesh, these sums have 0.14 states per eV and atom at the Fermi level.", "The resistivity times λ is 66.3 × 10⁻¹⁶ Ω m² in the ab plane and 77.7 along c, with a harmonic mean of 69.7."]}, "run_times": {"this_property": ["r²SCAN single point with band energies, 10 runs (12 atoms, 243 k-points): from 13 s (bands at 53 k-points) to 45 s (bands at 1,100 k-points) on 16 vCPUs (Intel Xeon), summing to 4.1 min.", "BoltzTraP2, band interpolation and Boltzmann transport, 5 runs (12 atoms, 3 bands): from 3 s (53 irreducible k-points) to 28 s (2,201 irreducible k-points) on 4 vCPUs (Intel Xeon), summing to 44 s.", "Together these used 68 vCPU-minutes."]}}